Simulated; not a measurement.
{"property": "migration barrier of a dopant or an impurity", "host": "BeO", "host_structure": "wurtzite", "guest": "Fe", "defect": "interstitial Fe", "charge": 0, "unpaired_electrons": 2, "choice_of_charge": "A rough first look in r²SCAN tried the charges +3, +2, +1 and 0. This one was taken as the lowest of those over part of the gap. It needn't be the stable one at a given Fermi level.", "definition": "The highest point of the lowest path that was found on which the guest can travel without end in at least one direction, counted from the defect's lowest form (a form is a relaxed local minimum), at a fixed charge and spin. As for diffusion in equilibrium, the path needn't pass through that form, though a guest that starts there has to get out of it first. The guest may take a host atom's site while that atom stays beside it (within 3.3 Å for the lowest form, unless the path has a lower one, and about 4.6 Å on the way, or 0.3 Å more in the larger cell). It leaves out the energy to form the defect, and any trapping at others.", "method": "Plane-wave PAW DFT in our DFT code, on the host's r²SCAN lattice, with the supercell fixed and all atoms free. Forms were relaxed from many starts and joined by climbing-image elastic bands, in r²SCAN at 420 eV, in 144 sites with one mean-value k-point. The search then went on from its low forms and hops in 432 sites with the Γ point. In all it took 122 relaxations and 134 bands in r²SCAN. r²SCAN's barrier is from single points on the deciding structures, at 520 eV with one mean-value k-point. HSE06's adds to each of those the change from r²SCAN to HSE06 in the 144-site cell, where both relaxed the forms and the bands. HSE06 had no search of its own. The number of unpaired electrons was held, and a path on which it changes could be lower. There is no zero-point, thermal, spin–orbit or added dispersion term.", "known_errors": "Against measured barriers of interstitials, r²SCAN missed 13 in covalent semiconductors, mostly silicon, by 0.11 eV on average (at worst 0.75 too low); 5 of H, Li and He in TiO₂, SnO₂ and In₂O₃ by 0.42 eV on average (at worst 1.15 too low); and 10 loosely measured ones, most in nitrides, by 0.43 eV on average (at worst 1.15 too low). HSE06 did about as well. None was of a halogen or in HfO₂, ZrO₂ or Al₂O₃, and a measured barrier can include trapping or be along a harder direction. The search can miss a lower form or path. A second one, with other random starts and twice the effort, moved 3 of 97 barriers by over 0.1 eV. VASP, on the same structures, came within 0.02 eV of 18 r²SCAN barriers of closed-shell defects in hosts with a gap, on average, and 0.11 at worst.", "migration_barrier_eV": {"r2SCAN": 0.56, "HSE06": 0.65}, "r2SCAN_barrier_is_for_travel": "within the (0 0 1) plane", "directions": {"about": "These are r²SCAN's as relaxed, and those by extent count from form A. Directions and planes are in the conventional cell, and stand for their equivalents, which together may span more dimensions than one path does. All but the lowest had a lighter search, and so are upper bounds.", "r2SCAN_barriers_by_extent_of_travel_eV": {"within the (0 0 1) plane": 0.56, "in all three dimensions": 0.91}, "if_it_never_rests_on_a_host_site": {"r2SCAN_barrier_eV": 0.26, "from_a_form_whose_r2SCAN_energy_is_eV": 0.31, "which_is": "Fe between the sites. Nearest to the guest are 3 O at 1.84 to 1.94 Å and 6 Be at 2.00 to 2.20 Å."}}, "path": {"about": "Structures and energies here are r²SCAN's as relaxed, before the final single points, and energies count from form A. A letter stands for all of a form's copies by symmetry, and a hop may be taken either way. Up to five of the lowest forms are listed, with those on the path. Other atoms than those named may lie well off their sites.", "forms": {"A": {"r2SCAN_energy_eV": 0.0, "is": "Fe on a site of Be, with a displaced Be atom 1.9 Å from it. Nearest to the guest are 4 O at 1.91 to 2.13 Å and 1 Be at 1.92 Å."}, "B": {"r2SCAN_energy_eV": 0.31, "is": "Fe between the sites. Nearest to the guest are 3 O at 1.84 to 1.94 Å and 6 Be at 2.00 to 2.20 Å."}, "C": {"r2SCAN_energy_eV": 0.31, "is": "Fe between the sites. Nearest to the guest are 3 O at 1.83 to 1.93 Å and 6 Be at 1.99 to 2.18 Å."}, "D": {"r2SCAN_energy_eV": 0.39, "is": "Fe between the sites. Nearest to the guest are 1 Be at 1.84 Å, 4 O at 1.91 to 2.26 Å and 3 Be at 2.09 to 2.26 Å."}, "E": {"r2SCAN_energy_eV": 0.44, "is": "Fe between the sites. Nearest to the guest are 5 Be at 1.86 to 2.20 Å, 5 O at 1.93 to 2.11 Å and 1 O at 2.32 Å."}}, "hops": [{"hop": 1, "between": ["C", "B"], "largest_moves": "O by 0.6 Å", "r2SCAN_energies_along_it_eV": [0.31, 0.36, 0.38, 0.33, 0.31]}, {"hop": 2, "between": ["C", "D"], "largest_moves": "Fe by 0.9 Å", "r2SCAN_energies_along_it_eV": [0.31, 0.34, 0.44, 0.5, 0.46, 0.39]}, {"hop": 3, "between": ["D", "D"], "largest_moves": "Fe by 1.5 Å", "r2SCAN_energies_along_it_eV": [0.39, 0.46, 0.56, 0.44, 0.39], "is_the_highest": true, "its_moments_or_occupations_change_on_the_way": true}], "a_sequence_of_hops_that_repeats": [1, 2, 3, 2, 1], "at_the_highest_saddle": "Nearest to the guest are 2 O at 1.79 to 1.80 Å, 1 Be at 1.86 Å and 1 Be at 2.09 Å.", "r2SCAN_top_of_the_lowest_path_found_that_passes_through_A_as_relaxed_eV": 0.75}, "r2SCAN_as_relaxed_by_sites_in_the_supercell_eV": {"144": 0.54, "432": 0.56, "144, for the larger cell's form and saddle": 0.54}, "structures": {"about": "The cells are the host's r²SCAN ones. The atoms are those within 4.5 Å of the guest, in Å from it, as r²SCAN relaxed them. The saddle needn't lie beside the lowest form.", "space_group": "P6_3mc (186)", "conventional_cell_ang": [[2.69, 0.0, 0.0], [-1.345, 2.33, 0.0], [0.0, 0.0, 4.37]], "supercell_ang": [[0.0, 13.979, 0.0], [-12.106, 6.99, 0.0], [0.0, 0.0, 17.479]], "lowest_form": ["Fe 0.00 0.00 0.00", "O 1.41 -1.16 -0.56", "O -0.30 1.80 -0.56", "Be 1.13 0.65 1.40", "O -1.71 -0.99 -0.45", "O -0.12 -0.07 2.12", "Be 2.45 -0.10 -0.03", "Be 1.14 2.17 -0.04", "O -0.19 -0.11 -2.56", "Be -0.22 1.51 -2.11", "Be 1.20 -0.94 -2.11", "Be -1.56 -0.90 -2.03", "Be 1.20 -2.53 0.14", "Be -1.59 2.31 0.14", "Be -1.54 -2.44 0.15", "Be -2.89 -0.12 0.15", "Be 1.16 -1.03 2.53", "Be -0.31 1.52 2.53", "Be -1.53 -0.88 2.39", "O 2.61 1.51 -0.47", "O 2.47 -0.06 1.92", "O 1.18 2.17 1.92", "O -0.18 -3.24 -0.38", "O -2.90 1.46 -0.38", "O 1.17 -2.46 1.84", "O -1.55 2.24 1.84", "O -1.51 -2.42 1.83", "O -2.86 -0.10 1.83", "Be 2.54 1.47 -2.10", "O 2.53 -0.10 -2.60", "O 1.18 2.24 -2.60", "O -1.58 2.25 -2.62", "O 1.16 -2.49 -2.62", "Be -0.18 -3.23 -2.04", "Be -2.88 1.46 -2.04", "O -1.53 -2.46 -2.58", "O -2.89 -0.09 -2.58", "Be 2.63 1.52 2.50", "O 3.89 -0.87 -0.37", "O 1.19 3.80 -0.37", "Be -0.19 -3.23 2.36", "Be -2.89 1.45 2.36", "O 2.55 -3.30 -0.37", "O -1.58 3.86 -0.37", "Be -0.19 -0.11 -4.21", "O -2.89 -3.25 -0.37", "O -4.26 -0.88 -0.37", "O 1.18 -0.92 4.11", "O -0.20 1.48 4.11", "O -1.54 -0.89 4.05", "Be 3.87 -0.88 -2.03", "Be 1.17 3.79 -2.03", "Be 3.89 2.25 0.14"], "highest_saddle": ["Fe 0.00 0.00 0.00", "O 0.00 -1.27 -1.26", "O -0.05 0.79 1.61", "Be -0.08 1.25 -1.37", "Be -0.03 -0.90 1.89", "Be -1.40 -1.68 -0.53", "Be 1.39 -1.72 -0.53", "O 1.34 -1.65 1.20", "O -1.38 -1.63 1.20", "O 1.44 1.69 -1.21", "O -1.56 1.75 -1.24", "Be 1.33 1.55 1.76", "Be -1.41 1.56 1.77", "Be 2.63 0.74 -0.51", "Be -2.67 0.75 -0.52", "Be -0.02 -0.91 -2.76", "O 2.65 0.75 1.15", "O 2.67 -0.83 -1.06", "O -2.72 -0.82 -1.07", "O -2.72 0.75 1.15", "O -0.04 0.80 -3.12", "Be 2.66 -0.82 1.70", "Be -2.72 -0.81 1.70", "Be 1.34 3.14 -0.51", "Be -1.43 3.17 -0.51", "O 1.32 3.08 1.14", "Be 1.45 1.61 -2.82", "O -0.03 -0.87 3.47", "O -1.39 3.09 1.14", "Be -1.54 1.63 -2.84", "O 1.37 -3.25 -1.04", "O -1.42 -3.23 -1.03", "Be 1.33 -3.18 1.71", "Be -1.38 -3.17 1.70", "Be 2.67 -0.82 -2.71", "O 1.35 -1.60 -3.29", "O -1.41 -1.60 -3.28", "Be -2.73 -0.82 -2.71", "Be -0.03 0.76 3.87", "Be -0.03 -3.95 -0.50", "O 1.36 1.55 3.42", "O -0.03 3.88 -1.06", "O -1.43 1.56 3.43", "O -0.03 -3.94 1.16", "Be -0.03 3.85 1.68", "O 2.70 0.74 -3.28", "Be 4.02 -1.59 -0.51", "O 2.66 -0.81 3.35", "O -2.77 0.74 -3.28", "Be 1.33 -3.16 -2.70", "Be -1.39 -3.16 -2.69", "O -2.72 -0.81 3.35", "Be -4.07 -1.59 -0.51", "O 4.01 1.52 -1.04", "Be 1.34 -1.61 3.92", "O 4.00 -1.59 1.15", "Be -1.40 -1.61 3.92", "O -4.08 1.52 -1.04"]}, "warnings_in_any_run_including_those_set_aside": {"cutoff_below_recommended": "The cutoff of 420 eV is below the recommended 500 eV.", "changed_orbitals": "An atom's p, d or f electrons moved to other orbitals or atoms between two SCF runs.", "changed_spin": "The magnetic moment of an atom or the cell changed by 0.2 Bohr magnetons between two SCF runs.", "neb_electronic_states": "The barrier may be based on energies from two different electronic states.", "neb_end_point": "The last end point is at least 0.016 eV higher than another geometry on the same side of the energy maximum, so the barrier from this end point is underestimated."}, "run_times": ["a first look at one charge, with several r²SCAN relaxations side by side, in our DFT code (145 atoms): 412 s on 16 vCPUs (AMD EPYC).", "a stretch of the search, which is many r²SCAN relaxations and elastic bands, in our DFT code, 13 runs (145 to 433 atoms): 1,238 to 7,723 s each on 16 vCPUs (AMD EPYC, Intel Xeon).", "r²SCAN single point, in our DFT code, 4 runs (145 atoms): 15 to 25 s each on 16 vCPUs (AMD EPYC).", "r²SCAN single point, at the higher cutoff and on the finer mesh, in our DFT code, 6 runs (433 atoms): 144 to 342 s each on 16 vCPUs (AMD EPYC).", "relaxations in r²SCAN and then in HSE06, in our DFT code (145 atoms): 306 s on 16 vCPUs (AMD EPYC).", "elastic bands in r²SCAN and then in HSE06, with their ends' relaxations, in our DFT code, 5 runs (145 atoms): 929 to 2,374 s each on 16 vCPUs (AMD EPYC).", "HSE06 single point, in our DFT code (145 atoms): 205 s on 16 vCPUs (AMD EPYC)."]}